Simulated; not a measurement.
{"formula": "SnS2", "space_group": "R-3m", "property": "spin–orbit splittings at the band edges", "method": {"name": "r²SCAN with spin–orbit coupling", "program": "dft", "known_error": "In our tests on 11 semiconductors with no atom heavier than tellurium, r²SCAN's split-off energies were typically 5% under the measured ones (in Carrier and Wei, arXiv:cond-mat/0403409), while its gaps are usually too narrow, and its spin splittings have had only one test against measurement (Sakano et al., arXiv:1205.3005)."}, "notes": ["The bands, and so the gap, were made self-consistent with spin–orbit coupling, with no atom moved.", "The crystal has an inversion, which with time reversal keeps every level twofold, so no band's spins are split.", "Coordinates of k are in the reciprocal axes of the conventional cell.", "The remaining notes are on the crystal's structure and ground state.", "A crystal with this formula and space group has been made, but this one began from another, predicted structure, and needn't have the same arrangement of atoms.", "The gap in r²SCAN+rVV10 is typically 20 to 30% too narrow, by our tests."], "values": {"r²SCAN_gap_without_the_coupling_eV": 1.8, "r²SCAN_gap_with_the_coupling_eV": 1.81, "valence_top_at": "near k = (0.2, 0.2, 0.01)", "conduction_bottom_at": "zone-boundary point k = (0.5, 0, 0.5)", "valence_spin_splitting_meV": 0, "valence_spin_splitting_coefficient_α_eV_Å": 0, "conduction_spin_splitting_meV": 0, "conduction_spin_splitting_coefficient_α_eV_Å": 0}, "measured": ["Measured on SnS2 (phase not stated): band gap 2.18 eV (bulk).", "Measured on SnS2 (hexagonal, P-3m1): band gap 2.3 eV.", "Measured on SnS2 (berndtite, P-3m1): band gap 2.1 eV."], "structure": {"cell": {"a": 3.651, "c": 20.068}, "sites": [["Sn", "3a", 0, 0, 0], ["S", "6c", 0, 0, 0.4065]], "relaxed_in": "r²SCAN+rVV10", "starting_structure": "a calculated one from the Open Quantum Materials Database"}, "ground_state": {"method": "r²SCAN+rVV10", "program": "dft", "energy_above_hull_meV_per_atom": 26, "magnetic_order": "none"}, "notes_on_the_results": {"notes": ["Without the coupling, neither edge is a threefold level that lies clear of the other bands, so no split-off energy is given.", "The remaining notes are on the crystal's structure and ground state.", "The crystal lies 26 meV per atom above another structure of this formula, a measured one (COD 7038079) in space group P-3m1."]}, "run_times": {"this_property": ["r²SCAN single point, 2 runs (3 atoms): 5 s (196 k-points) and 6 s (500 k-points) on 4 vCPUs (AMD EPYC).", "r²SCAN single point with band energies, 4 runs (3 atoms, 196 k-points): from 5 s (bands at 96 k-points) to 6 s (bands at 24 k-points) on 4 vCPUs (AMD EPYC), summing to 22 s.", "r²SCAN+SOC single point with band energies (3 atoms, 196 k-points, with a search for the band edges over many further k-points): 13 s on 4 vCPUs (AMD EPYC).", "Together these used 3.1 vCPU-minutes."]}}